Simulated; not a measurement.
{"formula": "CuV2O6", "space_group": "C2/m", "property": "orbital make-up of the electronic states", "method": {"name": "r²SCAN, with Löwdin's projections of the states", "program": "our DFT code", "known_error": "In our tests on 61 crystals, our DFT code and VASP agreed within 0.05 eV on a centre and 1 point on a share nine times in ten, but another choice of orbitals often changes a share by 10 to 60% of itself, and typically moves a centre by 0.1 eV, or by 0.3 for an early metal's d and 0.7 for a metal's p."}, "notes": ["Our DFT code projects the states on free atoms' orbitals, made orthogonal by Löwdin's method, and our own script averages over energy, so counts and shares are approximate.", "A shell's centre is the mean energy of the middle 80% of its filled states, over all its element's atoms, and its marks are the means around their 10% and 90% points. Its count includes its share of the bonds, so a formally empty shell has one too.", "What a shell has below the lowest energy that is counted, as in the 2s bands of N, O and F, is left out, so its count can be short.", "Energies are from the valence-band top, and states are counted down to −12 eV. A shell may have gaps between its marks, so its centre is a mean and needn't be a level. Weight in a distant band can pull a mark far out, and the centre too.", "The shares of the highest filled and the lowest empty state are means over any states that are degenerate with them. Those within 0.3 eV can differ, since a flatter band nearby can outweigh that state.", "The rest of the states lies in shells that aren't named, such as most elements' outer s, or in no orbital, as between the atoms. Most metals' empty p shells aren't projected on, so their neighbours' counts and shares take in part of that weight.", "The remaining notes are on the crystal's structure and ground state.", "r²SCAN can choose the wrong magnetic order, or give one to a crystal that really has none."], "caution": "The crystal's structure or ground state is in some doubt; see the notes after the results.", "values": {"filled_shells": {"Cu 3d": {"electrons_per_atom": 9.1, "centre_eV": -2.0, "lower_mark_eV": -4.4, "upper_mark_eV": -0.5}, "V 3d": {"electrons_per_atom": 2.9, "centre_eV": -3.83, "lower_mark_eV": -5.5, "upper_mark_eV": -1.4}, "O 2p": {"electrons_per_atom": 4.8, "centre_eV": -3.05, "lower_mark_eV": -5.3, "upper_mark_eV": -1.0}}, "shares_within_0.3_eV_of_the_valence_band_top_percent": {"Cu 3d": 58, "O 2p": 30, "V 3d": 9, "the rest": 3}, "shares_within_0.3_eV_of_the_conduction_band_bottom_percent": {"Cu 3d": 54, "O 2p": 23, "V 3d": 16, "the rest": 6}, "shares_of_the_highest_filled_state_percent": {"Cu 3d": 60, "O 2p": 29, "V 3d": 10, "the rest": 1}, "shares_of_the_lowest_empty_state_percent": {"Cu 3d": 49, "V 3d": 25, "O 2p": 21, "the rest": 5}}, "structure": {"cell": {"a": 9.199, "b": 3.502, "c": 6.507, "beta": 109.02}, "sites": [["Cu", "2a", 0, 0, 0], ["V", "4i", 0.1986, 0, 0.6646], ["O", "4i", 0.0372, 0, 0.7337], ["O", "4i", 0.3033, 0, 0.4278], ["O", "4i", 0.3464, 0, 0.892]], "relaxed_in": "r²SCAN", "starting_structure": "a calculated one from the Open Quantum Materials Database"}, "ground_state": {"method": "r²SCAN", "program": "our DFT code", "energy_above_hull_meV_per_atom": 8, "magnetic_order": "antiferromagnetic"}, "notes_on_the_results": {"notes": ["The remaining notes are on the crystal's structure and ground state.", "The crystal lies 8 meV per atom above another structure of this formula, one from the Materials Project in space group P-1.", "Without a U, the gap in r²SCAN of a compound with moments on an open d shell can be several times too narrow."]}, "run_times": {"this_property": ["Our DFT code, r²SCAN single point with density of states (18 atoms, 192 k-points, 2,023-point k-mesh for the density of states, spin-polarised): 99 s on 16 vCPUs (AMD EPYC)."]}}